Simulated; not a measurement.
{"formula": "CrMnP2", "space_group": "Pmc2_1", "property": "magnetic ground state among collinear orders", "method": {"name": "r²SCAN", "program": "dft", "known_error": "On metals of V to Ni other than oxides and halides in our tests, it told rightly whether a magnet has a net moment or is an antiferromagnet in 82 of 96, made strong magnets' net moments 14% too large on average, and gave moments to 13 of 22 that have no magnetic order. Its competing phases and elements may have used any of our builds. Put on one zero, their energies agreed within 0.13 meV per atom in nine of ten, but about one magnetic run in fifty ended in another state."}, "notes": ["The moments are spins alone, and a site's is that within a sphere whose radius is about 0.4 of its atom's shortest bond.", "r²SCAN puts the magnetic metals Cr, Fe and Co too low in energy beside many of their compounds, so one that has been made can seem unstable, most of all where that element is among its competing phases.", "Plain r²SCAN's moments in the antiferromagnetic metals that we tested were about right where the measured ones are large, but 1 to 2 μB too high where those are about 2 μB or less. Plain r²SCAN also gives moments, small or large, to many metals that have no magnetic order."], "caution": "Some of these results are doubtful; see the notes after them.", "values": {"magnetic_order": "antiferromagnetic", "kind_of_order_is_decided_in_this_method": true, "net_moment_μB_per_formula_unit": 0.0, "site_moments_μB": {"Cr": [2.44, -2.44], "Mn": [3.0, -3.0]}, "list_of_orders": [{"order": "the ground state's order (spins opposed in all of the Cr–Cr pairs at 2.74 Å, all of the Mn–Mn pairs at 2.77 Å and all of the Cr–Mn pairs at 3.03 Å)", "energy_meV_per_magnetic_atom": -92}, {"order": "Cr opposed to Mn (spins opposed in none of the Cr–Cr pairs at 2.74 Å, none of the Mn–Mn pairs at 2.77 Å and all of the Cr–Mn pairs at 3.03 Å)", "energy_meV_per_magnetic_atom": -49}, {"order": "parallel spins", "energy_meV_per_magnetic_atom": 0}]}, "structure": {"cell": {"a": 3.448, "b": 5.999, "c": 5.415}, "sites": [["Cr", "2a", 0, 0.037, 0], ["Mn", "2b", 0.5, 0.4525, 0.0216], ["P", "2a", 0, 0.3277, 0.3032], ["P", "2b", 0.5, 0.1755, 0.7117]], "relaxed_in": "r²SCAN", "starting_structure": "a calculated one from the Materials Project"}, "ground_state": {"method": "r²SCAN", "program": "dft", "energy_above_hull_meV_per_atom": 23}, "notes_on_the_results": {"notes": ["By their coarse meshes of k-points, the list's energies can be several meV off.", "Another structure of this formula, one from the Materials Project in space group Pmc2_1 too, with much the same sites, lies 17 meV per atom below the crystal.", "Spins are opposed in all of the Cr–Cr pairs at 2.74 Å and in all of the Mn–Mn pairs at 2.77 Å. The spins form alternating (011) layers, 1.7 to 2.3 Å apart.", "This is the lowest state found from 37 collinear starts. The list's distances and energies, per Cr or Mn atom, are from rougher runs with fewer k-points, on one structure close to the final one. With the two compared states relaxed and with the full k-points, this state lies 19.3 meV per Cr or Mn atom below parallel spins. The list leaves out further states, from +4.3 up.", "Parallel spins gain 13.2 meV per Cr or Mn atom when they are relaxed from the opposed order's symmetrised structure and larger moments. That shifts atoms by up to 0.34 Å, and the gain includes any tilts or other moves that come with it. The comparison of the orders is with that state."]}}